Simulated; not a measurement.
{"formula": "BaMnSb2", "space_group": "I4/mmm", "property": "Bader charges", "method": {"name": "r²SCAN+rVV10, with Bader's analysis of the density", "program": "our DFT code", "known_error": "In our tests on over 100 crystals, our DFT code's and VASP's mean charges of an element differed by 0.01 e in the median, and by about 0.3 e at most, in perchlorates, where our DFT code's match a calculation with all the electrons."}, "notes": ["Sites are numbered by element in the order of the structure's list, and are given only where an element's atoms differ by 0.05 e or more.", "A Bader charge is not an oxidation state: in a salt it's usually smaller, and in an alloy it also counts how the atoms share the space.", "Our own script averages the atoms' charges, and gives any maximum of the density on a bond between two like atoms of a non-metal or metalloid to those atoms.", "Electrons between the atoms, as in an electride, count as an atom's unless the density has a maximum there.", "The values leave out spin–orbit coupling.", "The remaining notes are on the crystal's structure and ground state.", "r²SCAN+rVV10 can give a metal moments that are too large, or that the real one lacks, and can choose the wrong order."], "caution": "The crystal's structure or ground state is in some doubt; see the notes after the results.", "structure": {"cell": {"a": 4.45, "c": 24.524}, "sites": [["Ba", "4e", 0, 0, 0.1131], ["Mn", "4d", 0, 0.5, 0.25], ["Sb", "4c", 0, 0.5, 0], ["Sb", "4e", 0, 0, 0.3163]], "relaxed_in": "r²SCAN+rVV10", "starting_structure": "a calculated one from the Materials Project"}, "values": {"mean_charges_e": {"Ba": 1.28, "Mn": 0.65, "Sb": -0.97}, "charges_of_unlike_sites_e": {"Sb1": -0.6, "Sb2": -1.34}, "mean_basin_volumes_Å3": {"Ba": 28.4, "Mn": 16.2, "Sb": 38.4}}, "ground_state": {"method": "r²SCAN+rVV10", "program": "our DFT code", "energy_above_hull_meV_per_atom": 0, "magnetic_order": "antiferromagnetic"}, "notes_on_the_results": {"notes": ["The remaining notes are on the crystal's structure and ground state.", "The ground state's bands, in r²SCAN+rVV10, touch or overlap only slightly, and that functional can close a real gap.", "Spin–orbit coupling takes the ground state's density of states at the Fermi level from 0.12 to 0.10 per eV per atom."]}, "run_times": {"this_property": ["Our DFT code, r²SCAN+rVV10 single point with Bader charges (16 atoms, 196 k-points, spin-polarised): 56 s on 16 vCPUs (AMD EPYC)."]}}